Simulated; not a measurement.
{"formula": "Cs2NaAcI6", "space_group": "Fm-3m", "property": "refractive index and optical absorption", "method": {"name": "r²SCAN+rVV10 by independent particles, moved to HSE06's gap, without excitons, local fields, phonons or spin–orbit coupling", "program": "dft", "known_error": "In our tests on 54 crystals with direct gaps over 1.2 eV, it missed the refractive index measured below the gap by 3% on average, while Abbe numbers were about a quarter too high, and absorption near the edge was often only half the measured."}, "notes": ["If p, d or f levels of I form a band edge, spin–orbit coupling mixes them, which can brighten a weak or forbidden transition, though not one that parity forbids.", "The onsets rest on HSE06's gap, which is too narrow in such halides, and leave out excitons, which lower a real edge and so take back part of that error. In our tests on five, that gap lay from 1.5 eV under the measured edge of absorption to 0.3 above it.", "The remaining notes are on the crystal's structure and ground state.", "The gap of a halide in r²SCAN+rVV10 is typically 25 to 35% too narrow, by our tests.", "With spin–orbit coupling a gap in r²SCAN+rVV10 is usually too narrow, so it needn't be nearer the real one than the gap without."], "caution": "Some of these results are doubtful; see the notes after them.", "values": {"refractive_index_at_long_wavelengths": 1.84, "electronic_permittivity": 3.38, "refractive_index_at_589_nm": 1.89, "abbe_number": 22, "onset_of_direct_absorption_at_1_per_μm_eV": 4.89, "onset_above_band_gap_eV": 0.24, "onset_of_direct_absorption_at_10_per_μm_eV": 5.05, "direct_absorption_at_589_nm_per_μm": 0, "efficiency_of_an_ideal_solar_cell_0.5_μm_thick_by_direct_absorption_percent": 0.0}, "structure": {"cell": {"a": 12.528}, "sites": [["Cs", "8c", 0.25, 0.25, 0.25], ["Na", "4a", 0, 0, 0], ["Ac", "4b", 0.5, 0.5, 0.5], ["I", "24e", 0.244, 0, 0]], "relaxed_in": "r²SCAN+rVV10", "starting_structure": "a guess, made by putting other elements into another crystal's structure, and relaxing or resizing it with learned potentials"}, "ground_state": {"method": "r²SCAN+rVV10", "program": "dft", "energy_above_hull_meV_per_atom": 69, "magnetic_order": "none"}, "notes_on_the_results": {"notes": ["Every transition is moved up by 0.50 eV, which makes the least direct gap 4.65 eV, as in HSE06. That is also its band gap.", "The transition across r²SCAN+rVV10's least direct gap, at Γ, is forbidden or nearly so: its Kane energy 2|p|²/m is under 0.01 eV. The first transition at that point whose mean Kane energy is 1 eV or more lies 0.29 eV higher.", "Up to 12 eV, the mean ε₂, smoothed by 0.1 eV, has peaks of 5.1 at 5.4 eV, 5.7 at 6.7 eV, 6.4 at 7.4 eV and 2.6 at 10.5 eV.", "Spin–orbit coupling, which is left out, narrows the least direct gap by 0.26 eV, and may move the onsets by as much."]}, "run_times": {"this_property": ["HSE06 single point with band energies (10 atoms, 16 k-points, bands at 2 k-points): 22 s on 32 vCPUs (Intel Xeon).", "r²SCAN+rVV10 single point with independent-particle optics, 2 runs (10 atoms, 4×4×4 k-mesh): 61 s (1 k-point for the optics, 48 empty bands) and 7.2 min (92 empty bands, k·p interpolation between the k-points) on 4 vCPUs (Intel Xeon).", "Together these used 44 vCPU-minutes."]}}